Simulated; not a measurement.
{"formula": "La5Co2B6", "space_group": "R-3m", "property": "relaxed structure and formation energy", "method": {"name": "r²SCAN", "program": "dft", "known_error": "On alloys and other crystals with few anions or none in our tests, it missed measured formation enthalpies by 0.05 eV per atom and volumes by 1.5% on average. Its competing phases and elements may have used any of our builds. Put on one zero, their energies agreed within 0.13 meV per atom in nine of ten, but about one magnetic run in fifty ended in another state."}, "notes": ["A learned potential took the relaxation's first steps, and DFT finished it. No distortion of lower symmetry was looked for, except any that an order of spins or orbitals brings, so the crystal may be unstable against one.", "The hull is built from a list of measured and predicted phases of these elements, in the same method. Most of those were relaxed by a learned potential and then loosely by DFT, which in a few left the potential's cell as it was.", "In our tests the cohesive energies of 22 transition metals missed by 0.4 eV per atom on average, and a compound carries its elements' errors in proportion.", "The states at the Fermi level are averaged over about 0.1 eV.", "A label such as La1 counts that element's sites, in the structure's order.", "The formation energy is relative to double hcp La, ferromagnetic fcc Co (lower in r²SCAN than its usual form) and α-rhombohedral B.", "Our list of phases has no other structure of this formula, so none was compared.", "r²SCAN puts the magnetic metals Cr, Fe and Co too low in energy beside many of their compounds, so one that has been made can seem unstable, most of all where that element is among its competing phases. In our tests, the formation energies of CoSb, Co₂P, Zr₂Co, HfCo₂, FeGe, FeSi and Cr₃Si lay about 0.1 to 0.2 eV per atom above measured ones, but those of Pt's alloys with Cr or Fe (CrPt₃, FePt, FePt₃ and Fe₃Pt) lay about as far below."], "values": {"formation_energy_eV_per_atom": -0.396, "energy_above_hull_meV_per_atom": 16, "cohesive_energy_eV_per_atom": 5.49, "band_gap_eV": 0.0, "states_at_fermi_level_per_eV_per_atom": 0.43, "unenhanced_sommerfeld_coefficient_mJ_per_K2_per_mol_of_atoms": 1.01, "density_g_per_cm3": 6.58, "volume_Å3_per_atom": 17.04, "magnetic_order": "none", "dimensions_of_bonding": 3, "is_polar": false, "nearest_neighbours_Å": {"B–B": 1.81, "Co–B": 2.12, "La–B": 2.78, "La–Co": 3.22}, "neighbours": {"La1": "2 Co at 3.23 Å (180° apart) and 12 La (6 at 3.83 and 6 at 3.84 Å)", "La2": "6 B at 2.80 Å, 6 La (3 at 3.14 and 3 at 3.83 Å) and 4 Co (1 at 3.22 and 3 at 3.31 Å)", "La3": "6 B at 2.78 Å, 6 La (3 at 3.14 and 3 at 3.84 Å) and 3 Co at 3.30 Å", "Co": "6 B at 2.12 Å and 8 La at 3.22 to 3.31 Å", "B": "3 B at 1.81 Å, 2 Co at 2.12 Å and 4 La (2 at 2.78 and 2 at 2.80 Å)"}, "shortest_distances_of_other_pairs_Å": {"Co–Co": 3.83}, "lowest_mixture_of_other_formulas": [{"formula": "LaCoB", "space_group": "P4/nmm", "share_of_atoms": 0.462, "formation_energy_eV_per_atom": -0.372, "structure_is_from": "OQMD"}, {"formula": "LaB4", "space_group": "P4/mbm", "share_of_atoms": 0.385, "formation_energy_eV_per_atom": -0.623, "structure_is_from": "the Materials Project"}, {"formula": "La", "share_of_atoms": 0.154}], "energy_above_that_mixture_meV_per_atom": 16}, "structure": {"cell": {"a": 5.44, "c": 25.928}, "sites": [["La", "3a", 0, 0, 0], ["La", "6c", 0, 0, 0.2488], ["La", "6c", 0, 0, 0.4187], ["Co", "6c", 0, 0, 0.1245], ["B", "18g", 0.3334, 0, 0.5]], "relaxed_in": "r²SCAN", "before_relaxation": {"source": "a calculated one, made by putting other elements into a structure from the Materials Project or the Crystallography Open Database and relaxing it with the learned potential PET-OMat", "space_group": "R-3m", "cell": {"a": 5.467, "c": 25.314}, "sites": [["La", "3a", 0, 0, 0], ["La", "6c", 0, 0, 0.2512], ["La", "6c", 0, 0, 0.4166], ["Co", "6c", 0, 0, 0.1237], ["B", "18g", 0.3321, 0, 0.5]]}}, "notes_on_the_results": {"notes": ["The relaxed crystal is itself among the listed phases, one built by analogy.", "No lower state came from starting with parallel spins. The relaxation ended with a net 0.28 μB in its cell of 13 atoms, which counts as only a trace, so the final run had no spin."]}, "run_times": {"relaxation_and_ground_state": ["The learned potential PET-OMat, first guess at the structure, which DFT may not use (13 atoms): 8 s on 4 vCPUs (AMD EPYC).", "r²SCAN single point, 5 runs (13 atoms): from 9 s (196 k-points, light settings) to 23 s (500 k-points) on 4 vCPUs (AMD EPYC), summing to 83 s.", "r²SCAN relaxation, 2 runs (13 atoms, 196 k-points, spin-polarised, 6 steps): 19 to 25 s each on 16 vCPUs (AMD EPYC).", "r²SCAN single point with band energies (13 atoms, 196 k-points, bands at 98 k-points): 12 s on 16 vCPUs (AMD EPYC).", "Together these used 21 vCPU-minutes."]}}